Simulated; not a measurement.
{"formula": "Ga2SiSe", "space_group": "I-42d", "property": "point defect", "of": {"defect": "B on Si's site"}, "method": {"name": "HSE06 supercell at one k-point, with the atoms held where r²SCAN left them after a search in PBEsol, and corrected for its size", "program": "VASP 6.6.1, with our DFT code for the band gap and the permittivities, and pydefect 0.10.1 for the correction"}, "notes": ["Charges from +1 to −1 were calculated, in a supercell of 48 atoms whose images lie 10.7 Å apart. There, at one mean-value k-point, away from Γ, VASP relaxed seven defect structures with PBEsol, and then, with r²SCAN, the best at each charge that the defect held. A relaxation stops, often at its first step in the second functional, once it is predicted to gain under 4 meV more in the first or 8 meV in the second, and that gain is counted. One that runs out of steps may have up to 50 meV left. The size correction (after Kumagai and Oba) uses a static permittivity of 14.1 to 14.6 by axis.", "Only the nearest neighbours are listed, so longer bonds may be left out.", "A shallow level's depth isn't the hybrid's own, since the model takes its mass and permittivity from the study in r²SCAN.", "The remaining notes are on the crystal's structure and ground state.", "The gap in r²SCAN is typically 20 to 30% too narrow, by our tests."], "caution": "Some of these results are doubtful; see the notes after them.", "structure": {"cell": {"a": 5.679, "c": 11.481}, "sites": [["Ga", "8d", 0.2233, 0.25, 0.125], ["Si", "4a", 0, 0, 0], ["Se", "4b", 0, 0, 0.5]], "relaxed_in": "r²SCAN", "starting_structure": "a calculated one from the Alexandria database"}, "values": {"host_band_gap_eV": 1.75, "stable_charges": [0, -1], "transition_levels": [{"charges": "0/-1", "above_valence_band_eV": 0.03, "below_conduction_band_eV": 1.72, "kind": "shallow acceptor"}]}, "ground_state": {"method": "r²SCAN", "program": "our DFT code", "energy_above_hull_meV_per_atom": 37, "magnetic_order": "none"}, "notes_on_the_results": {"notes": ["VASP then ran HSE06 on two of the defect's structures and on the perfect cell, with the atoms held. Those are the states that were stable in r²SCAN or might become so, and the hybrid hasn't tested any other charge. The valence-band top is the perfect cell's highest level, moved by r²SCAN's step from its k-point to the true top, and the gap of 1.8 eV is HSE06's by our DFT code.", "As the Fermi level rises through the gap, the defect's charge goes from 0 to −1. (0/−1) is shallow: no deeper state of its hole was found, and a hydrogen-like model with a calculated band mass of 0.49 free-electron masses binds it by roughly 0.033 eV. No positive state was found to be stable in the gap.", "Counting from the valence-band top, the study from r²SCAN's energies, in the same gap, has (0/−1) shallow, about 0.033 eV from the valence-band top by a hydrogen-like model.", "At a charge of −1, it has 4 Ga at 2.08 Å, where Si had 4 Ga at 2.38 Å.", "In HSE06 some of the charge is in a band at a charge of 0, so that state is left out.", "These further numbers aren't settled. A state at a charge of 0 isn't counted, since some of the charge is in a band. If it is counted, then by HSE06's own states, at 0 and −1, (0/−1) lies 0.14 eV above the valence-band top. The energy of so spread a hole depends on the cell. At its one k-point, the perfect crystal's highest filled level lies 0.18 eV below the valence-band top, and the hole gains up to 0.12 eV by exchange with itself."], "on_the_method": {"known_error": "Only two deep acceptors' levels were checked, which were 0.06 and 0.13 eV deeper than measured."}}, "run_times": {"this_property": ["Our DFT code, r²SCAN single point (8 atoms, 75 k-points): 6 s on 4 vCPUs (AMD EPYC).", "Our DFT code, HSE06 single point with band energies (8 atoms, 75 k-points, bands at 2 k-points): 37 s on 16 vCPUs (AMD EPYC).", "Our DFT code, r²SCAN single point with band energies (8 atoms, 5×5×5 k-mesh, bands at 4 k-points): 9 s on 4 vCPUs (AMD EPYC).", "Our DFT code, r²SCAN DFPT Γ-point phonons, permittivity and Born charges with their ground state (8 atoms, 147 k-points, further k-points of its own for the field's response): 42 s on 16 vCPUs (AMD EPYC).", "pydefect, finite-size charge corrections, 7 runs: 2 to 3 s each on 4 vCPUs (AMD EPYC), summing to 15 s.", "Its runs, timed or not, include those on the perfect crystal, and the semilocal search for the defect's structures."]}}